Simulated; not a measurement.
{"formula": "K6AuH2F3", "space_group": "C2/m", "property": "relaxed structure and formation energy", "method": {"name": "r²SCAN", "program": "our DFT code", "known_error": "On compounds other than oxides and halides in our tests, it missed measured formation enthalpies by 0.06 eV per atom and volumes by 1.6% on average. Its competing phases and elements may have used any of our builds. Put on one zero, their energies agreed within 0.13 meV per atom in nine of ten, but about one magnetic run in fifty ended in another state."}, "notes": ["A learned potential took the relaxation's first steps, and DFT finished it. No distortion of lower symmetry was looked for, except any that an order of spins or orbitals brings, so the crystal may be unstable against one.", "The values with spin–orbit coupling rest on a further run, with no atom moved. All the others leave it out. In our tests on six compounds, our DFT code and VASP differed by 0.01 eV per atom on average in the coupling's effect on the formation energy.", "The hull is built from a list of measured and predicted phases of these elements, in the same method. Most of those were relaxed by a learned potential and then loosely by DFT, which in a few left the potential's cell as it was.", "In our tests the cohesive energies of 22 transition metals missed by 0.4 eV per atom on average, and a compound carries its elements' errors in proportion.", "A label such as K1 counts that element's sites, in the structure's order.", "The formation energy is relative to bcc K, fcc Au, H₂ molecules and F₂ molecules.", "Our list of phases has no other structure of this formula, so none was compared.", "In our tests on compounds of Rh, Ir, Pd, Pt or Au with oxygen or a halogen, the gap in r²SCAN was typically 30 to 50% narrower than HSE06's, which may itself be too wide."], "values": {"formation_energy_eV_per_atom": -1.547, "energy_above_hull_meV_per_atom": 70, "cohesive_energy_eV_per_atom": 2.87, "band_gap_eV": 3.0, "gap_is_direct": false, "least_direct_gap_eV": 3.3, "density_g_per_cm3": 2.95, "volume_Å3_per_atom": 23.02, "magnetic_order": "none", "formation_energy_with_spin_orbit_eV_per_atom": -1.536, "band_gap_with_spin_orbit_eV": 2.93, "least_direct_gap_with_spin_orbit_eV": 3.14, "dimensions_of_bonding": 3, "is_polar": false, "nearest_neighbours_Å": {"K–F": 2.61, "K–H": 2.82, "K–Au": 3.09}, "neighbours": {"K1": "3 F (2 at 2.76 and 1 at 2.83 Å) and 3 H (1 at 2.82 and 2 at 2.84 Å) [KF₃H₃ octahedron]", "K2": "3 F (1 at 2.61 and 2 at 2.86 Å), 2 H at 2.91 Å and 1 Au at 3.09 Å", "K3": "3 F (2 at 2.61 and 1 at 2.74 Å), 1 H at 3.07 Å and 2 Au at 3.10 Å [KF₃H, with angles of 91, 96, 99 and 169°]", "Au": "6 K (2 at 3.09 and 4 at 3.10 Å) [octahedron, angles 79 to 101°]", "H": "6 K at 2.82 to 3.07 Å", "F1": "6 K (4 at 2.61 and 2 at 2.83 Å)", "F2": "6 K at 2.61 to 2.86 Å"}, "shortest_distances_of_other_pairs_Å": {"K–K": 3.39, "Au–Au": 3.96}, "lowest_mixture_of_other_formulas": [{"formula": "KF", "space_group": "Fm-3m", "share_of_atoms": 0.5, "formation_energy_eV_per_atom": -2.929, "structure_is_from": "the Materials Project"}, {"formula": "KH", "space_group": "Fm-3m", "share_of_atoms": 0.333, "formation_energy_eV_per_atom": -0.292, "structure_is_from": "the Materials Project"}, {"formula": "KAu", "space_group": "Cmcm", "share_of_atoms": 0.167, "formation_energy_eV_per_atom": -0.336, "structure_is_from": "Alexandria"}], "energy_above_that_mixture_meV_per_atom": 70}, "structure": {"cell": {"a": 17.679, "b": 3.961, "c": 8.143, "beta": 104.29}, "sites": [["K", "4i", 0.1655, 0, 0.5858], ["K", "4i", 0.1801, 0, 0.0828], ["K", "4i", 0.4916, 0, 0.2882], ["Au", "2a", 0, 0, 0], ["H", "4i", 0.3302, 0, 0.6611], ["F", "2c", 0, 0, 0.5], ["F", "4i", 0.3322, 0, 0.1764]], "relaxed_in": "r²SCAN", "before_relaxation": {"source": "a calculated one from the Alexandria database", "space_group": "C2/m", "cell": {"a": 18.037, "b": 4.013, "c": 8.299, "beta": 104.59}, "sites": [["K", "4i", 0.1672, 0, 0.5824], ["K", "4i", 0.1801, 0, 0.0875], ["K", "4i", 0.4903, 0, 0.2871], ["Au", "2a", 0, 0, 0], ["H", "4i", 0.329, 0, 0.6599], ["F", "2c", 0, 0, 0.5], ["F", "4i", 0.331, 0, 0.1784]]}}, "notes_on_the_results": {"notes": ["No moments survive from a start with parallel spins.", "The band gap is indirect, from a point near k = (1, 0.36, 0) to the zone-boundary point k = (1, 0, −0.5). The least direct gap lies at a point near k = (0, 0.5, 0). Here k is in the reciprocal axes of the conventional cell."]}, "run_times": {"relaxation_and_ground_state": ["The learned potential PET-MAD, first guess at the structure, which DFT may not use (12 atoms): 10 s on 4 vCPUs (Intel Xeon).", "Our DFT code, r²SCAN single point, 2 runs (12 atoms): 7 s (24 k-points) and 14 s (36 k-points, spin-polarised) on 4 vCPUs (Intel Xeon).", "Our DFT code, r²SCAN relaxation (12 atoms, 36 k-points, 6 steps): 20 s on 4 vCPUs (Intel Xeon).", "Our DFT code, r²SCAN relaxation (12 atoms, 160 k-points, 2 steps): 9 s on 16 vCPUs (Intel Xeon).", "Our DFT code, r²SCAN single point with band energies (12 atoms, 36 k-points, bands at 61 k-points): 9 s on 16 vCPUs (Intel Xeon).", "Our DFT code, r²SCAN single point with band energies, 2 runs (12 atoms, 36 k-points): 12 s (bands at 11 k-points) and 14 s (bands at 22 k-points) on 4 vCPUs (Intel Xeon).", "Our DFT code, r²SCAN+SOC single point with band energies (12 atoms, 24 k-points, bands at 13 k-points): 10 s on 16 vCPUs (Intel Xeon).", "Together these used 13 vCPU-minutes."]}}